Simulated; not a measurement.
{"formula": "Eu3NbO6", "space_group": "P2_1/c", "property": "electric field gradients and quadrupole couplings", "method": {"name": "r²SCAN", "program": "dft", "known_error": "In our tests on 74 crystals, none a known magnet or with a U, 83 quadrupole couplings lay typically 10% from the measured ones, but small ones can be far off, and in four salts with nearly degenerate d orbitals Fe's Mössbauer splittings were mostly 1.6 to 3 times too large."}, "notes": ["The gradients are for atoms at rest. Vzz is the tensor's principal value of largest size. A coupling is the size of eQVzz/h, for the isotope's tabulated quadrupole moment Q (Stone, IAEA, INDC(NDS)-0833, 2021). A site's number counts its element's sites in the structure's order.", "Spin–orbit coupling is left out, which can move the gradients at and beside Eu. In our tests it moved some heavy elements' by next to nothing, and Bi's in Bi₂Se₃ by over half.", "The gradients are those of the magnetic state, whose order, uneven filling of the orbitals or slight distortion can give a site a gradient or an asymmetry that the structure's symmetry forbids. Where it makes a site's atoms differ, the largest is given. An NQR line leaves out the hyperfine field of that order, which would split it.", "The remaining notes are on the crystal's structure and ground state.", "r²SCAN can make the volume of a compound of divalent Eu 5% too small.", "r²SCAN puts europium's filled 4f states too high, so the real gap may be much wider than r²SCAN's.", "r²SCAN can choose the wrong magnetic order, or give one to a crystal that really has none."], "caution": "Some of these results are doubtful; see the notes after them.", "values": {"sites": {"Eu1": {"Vzz_1e21_V_per_m2": null}, "Eu2": {"Vzz_1e21_V_per_m2": null}, "Nb": {"Vzz_1e21_V_per_m2": -2.77, "asymmetry": 0.71, "Vzz_axis": "at 19° to its shortest bond (to O)", "isotope": "93Nb", "quadrupole_coupling_size_MHz": 21.4, "highest_NQR_line_MHz": 3.42}, "O1": {"Vzz_1e21_V_per_m2": 0.52, "asymmetry": 0.96, "isotope": "17O", "quadrupole_coupling_size_MHz": 0.323, "highest_NQR_line_MHz": 0.086}, "O2": {"Vzz_1e21_V_per_m2": 1.84, "asymmetry": 0.27, "isotope": "17O", "quadrupole_coupling_size_MHz": 1.14, "highest_NQR_line_MHz": 0.337}, "O3": {"Vzz_1e21_V_per_m2": 1.54, "asymmetry": 0.87, "isotope": "17O", "quadrupole_coupling_size_MHz": 0.952, "highest_NQR_line_MHz": 0.257}}}, "structure": {"cell": {"a": 5.75, "b": 6.009, "c": 10.078, "beta": 124.76}, "sites": [["Eu", "2a", 0, 0, 0], ["Eu", "4e", 0.2633, 0.0567, 0.7456], ["Nb", "2d", 0.5, 0, 0.5], ["O", "4e", 0.1573, 0.0508, 0.274], ["O", "4e", 0.2732, 0.6786, 0.0546], ["O", "4e", 0.3983, 0.2233, 0.07]], "relaxed_in": "r²SCAN", "starting_structure": "a calculated one from the Materials Project"}, "ground_state": {"method": "r²SCAN", "program": "dft", "energy_above_hull_meV_per_atom": 0, "magnetic_order": "ferromagnetic", "kind_of_order_is_decided_in_this_method": false}, "notes_on_the_results": {"notes": ["In 10²¹ V/m², Vzz comes out as +5.61 (asymmetry 0.94) at Eu1 and −12.5 (asymmetry 0.86) at Eu2. That isn't given as a value, since the f shell isn't half full, and this calculation can't be relied on for which of its orbitals are filled.", "By Löwdin's projections, Nb's d orbitals hold 3.05 electrons, and dxy + dx²−y² − (dxz + dyz)/2 − dz² is −0.03, with z along the axis of Vzz. These counts move charge from anions to cations, so they compare only between sites with like neighbours, and to about 0.03 electron. A positive imbalance makes Vzz more positive, but uneven p orbitals, which aren't counted, often outweigh it.", "Where the asymmetry is near 1, Vzz's sign and axis say little.", "The remaining notes are on the crystal's structure and ground state.", "Its Eu has a moment of about 6 μB, which marks it as trivalent, or nearly so. The real trivalent ion has no moment in its ground state, since its orbital moment, which is left out here, cancels its spin. r²SCAN also puts its one empty majority-spin 4f level at or just above the Fermi level, which closes any real gap or makes it far too narrow.", "The magnetic order is undecided, since the lowest states are too close to rank with confidence."]}, "run_times": {"this_property": ["r²SCAN single point with electric field gradients, 2 runs (20 atoms, spin-polarised): 3.0 min (288 k-points) and 6.5 min (672 k-points) on 16 vCPUs (AMD EPYC).", "r²SCAN single point (20 atoms, 300 k-points, spin-polarised): 3.2 min on 16 vCPUs (AMD EPYC).", "Together these used 3.4 vCPU-hours."]}}